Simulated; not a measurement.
{"formula": "MnCo3Ga2", "space_group": "Cmmm", "property": "surface energy and work function", "of": {"face": "(1 1 0)", "termination": "half a plane of Mn, with Co at 0.64 Å beneath it as cut"}, "method": {"name": "r²SCAN on a slab", "program": "dft", "known_error": "In our r²SCAN tests on four faces of Fe and Ni, work functions were 0.25 to 1.0 eV too low, and Fe's mean surface energy matched measurement; other magnets' are untested."}, "notes": ["The slab was started in the crystal's magnetic order, and no other was tried at the face.", "The surface stress is rough: in our test on one face of a metal, it went from 0.8 to 1.9 N/m with the mesh and the thickness.", "The moments are sizes, for each element's outermost atoms, however deep those lie. Each is within a sphere whose radius is about 0.4 of its atom's shortest bond, so a change in that bond at the face changes the value by that alone.", "The cut leaves half of one plane on each side, and a face that ends in a whole plane can have very different values.", "The cut breaks 21.4 Co–Ga (2.49 Å), 21.4 Mn–Co (2.49 to 2.52 Å), 16.1 Co–Co (2.76 to 2.85 Å), 10.7 Mn–Ga (2.77 Å) and 5.4 Ga–Ga (2.91 Å) bonds per nm², for the two new faces together.", "The slab is bare and stoichiometric. A learned potential (PET-OMat) chose its cut and starting positions, from which r²SCAN relaxed it. A reconstruction may have been missed, and no other thickness was tried.", "The remaining notes are on the crystal's structure and ground state.", "r²SCAN puts the magnetic metals Cr, Fe and Co too low in energy beside many of their compounds, so one that has been made can seem unstable, most of all where that element is among its competing phases.", "r²SCAN can give a metal moments that are too large, or that the real one lacks, and can choose the wrong order."], "caution": "Some of these results are doubtful; see the notes after them.", "structure": {"cell": {"a": 3.989, "b": 11.938, "c": 2.967}, "sites": [["Mn", "2a", 0, 0, 0], ["Co", "2c", 0.5, 0, 0.5], ["Co", "4j", 0, 0.1702, 0.5], ["Ga", "4i", 0, 0.339, 0]], "relaxed_in": "r²SCAN", "starting_structure": "a calculated one from the Alexandria database", "slab": {"atoms": 36, "thickness_A": 11.3, "surface_cell": {"a": 2.97, "b": 12.59, "gamma": 90.0}}}, "values": {"surface_energy_J_per_m2": 2.2, "work_function_eV": 3.96, "tensile_surface_stress_averaged_over_directions_N_per_m": 1.2, "outer_atoms_move_out_from_slab_middle_A": {"Mn": 0.04}, "moment_within_spheres_of_topmost_atoms_μB": {"Mn": 3.94, "Co": 1.67}, "their_moment_within_spheres_in_the_crystal_μB": {"Mn": 3.36, "Co": 1.1}}, "ground_state": {"method": "r²SCAN", "program": "dft", "energy_above_hull_meV_per_atom": 14, "magnetic_order": "antiferromagnetic"}, "notes_on_the_results": {"notes": ["The final run leaves forces of up to 0.51 eV/Å, so the slab isn't fully relaxed.", "The final run lies 0.03 J/m² below the end of the relaxation, so it may be in another state of its spins or orbitals, in which the atoms weren't relaxed.", "Another cut of this face gives 2.23 J/m², as the mean of its two sides.", "Another cut of this face gives 2.14 J/m².", "The remaining notes are on the crystal's structure and ground state.", "The crystal lies 14 meV per atom above another structure of this formula, one built by analogy with a form of TiCo₃Ga₂, in space group P-3m1."]}, "run_times": {"this_property": ["The learned potential PET-OMat, first guess at the structure, which DFT may not use (12 atoms): 9 s on 4 vCPUs (AMD EPYC).", "The learned potential PET-OMat, screening and relaxations of candidate slabs, 3 runs (at most 96 atoms): from 59 s (1 face) to 3.5 min (13 faces) on 16 vCPUs (AMD EPYC), summing to 5.5 min.", "r²SCAN relaxation in a fixed cell, 7 runs (spin-polarised, cell with vacuum): from 33 s (12 atoms, 130 k-points, 5 steps) to 4.0 min (48 atoms, 40 k-points, 6 steps) on 16 vCPUs (AMD EPYC), summing to 19 min.", "r²SCAN single point, 10 runs (spin-polarised): from 29 s (12 atoms, 1,540 k-points) to 4.3 min (36 atoms, 95 k-points, cell with vacuum) on 16 vCPUs (AMD EPYC), summing to 22 min.", "Together these used 12 vCPU-hours.", "These runs were for 7 cuts of its faces together."]}}